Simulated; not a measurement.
{"formula": "C15H9ClO2", "space_group": "P-1", "property": "Bader charges", "method": {"name": "r²SCAN+rVV10, with Bader's analysis of the density", "program": "our DFT code", "known_error": "In our tests on over 100 crystals, our DFT code's and VASP's mean charges of an element differed by 0.01 e in the median, and by about 0.3 e at most, in perchlorates, where our DFT code's match a calculation with all the electrons."}, "notes": ["Sites are numbered by element in the order of the structure's list, and are given only where an element's atoms differ by 0.05 e or more.", "A Bader charge is not an oxidation state: in a salt it's usually smaller, and in an alloy it also counts how the atoms share the space.", "Our own script averages the atoms' charges, and gives any maximum of the density on a bond between two like atoms of a non-metal or metalloid to those atoms.", "The remaining notes are on the crystal's structure and ground state.", "In a crystal of molecules, the gap in r²SCAN+rVV10 was typically 35 to 45% narrower than by G₀W₀ in our tests."], "structure": {"cell": {"a": 6.753, "b": 7.117, "c": 13.038, "alpha": 98.01, "beta": 104.71, "gamma": 108.8}, "sites": [["C", "2i", 0.2125, 0.3034, 0.216], ["C", "2i", 0.2186, 0.2037, 0.119], ["C", "2i", 0.2319, 0.501, 0.6273], ["C", "2i", 0.2319, 0.2159, 0.3065], ["C", "2i", 0.2311, 0.3153, 0.4089], ["C", "2i", 0.233, 0.5817, 0.7302], ["C", "2i", 0.246, 0.0157, 0.1093], ["C", "2i", 0.2455, 0.2244, 0.4934], ["C", "2i", 0.2516, 0.3108, 0.6028], ["C", "2i", 0.2547, 0.0248, 0.2956], ["C", "2i", 0.2548, 0.4725, 0.8101], ["C", "2i", 0.2629, 0.9261, 0.197], ["C", "2i", 0.2627, 0.9276, 0.3866], ["C", "2i", 0.2757, 0.2054, 0.6852], ["C", "2i", 0.2775, 0.2854, 0.7889], ["H", "2i", 0.1959, 0.4509, 0.2252], ["H", "2i", 0.2041, 0.2721, 0.0496], ["H", "2i", 0.2154, 0.5878, 0.5657], ["H", "2i", 0.217, 0.7281, 0.749], ["H", "2i", 0.2244, 0.466, 0.4185], ["H", "2i", 0.2519, 0.9404, 0.0327], ["H", "2i", 0.2811, 0.7795, 0.191], ["H", "2i", 0.2924, 0.0591, 0.6676], ["H", "2i", 0.2946, 0.2027, 0.8524], ["O", "2i", 0.255, 0.0337, 0.4814], ["O", "2i", 0.2735, 0.7609, 0.3868], ["Cl", "2i", 0.2531, 0.5734, 0.939]], "relaxed_in": "r²SCAN+rVV10", "starting_structure": "a measured one from the Crystallography Open Database"}, "values": {"mean_charges_e": {"C": 0.13, "H": 0.08, "O": -1.2, "Cl": -0.27}, "charges_of_unlike_sites_e": {"C1": -0.02, "C2": -0.04, "C3": -0.01, "C4": -0.01, "C5": 0.03, "C6": 0.03, "C7": -0.03, "C8": 0.45, "C9": 0.02, "C10": -0.01, "C11": 0.03, "C12": -0.03, "C13": 1.54, "C14": -0.01, "C15": 0.02, "H1": 0.08, "H2": 0.07, "H3": 0.08, "H4": 0.07, "H5": 0.13, "H6": 0.06, "H7": 0.07, "H8": 0.08, "H9": 0.07, "O1": -1.16, "O2": -1.23}, "mean_basin_volumes_Å3": {"C": 10.2, "H": 6.6, "O": 15.1, "Cl": 31.3}}, "ground_state": {"method": "r²SCAN+rVV10", "program": "our DFT code", "energy_above_hull_meV_per_atom": 222, "magnetic_order": "none"}, "notes_on_the_results": {"notes": ["The remaining notes are on the crystal's structure and ground state.", "Its volume ends 6% smaller than in the measured structure from which it began. The calculation leaves out thermal and zero-point expansion."]}, "run_times": {"this_property": ["Our DFT code, r²SCAN+rVV10 single point with Bader charges (54 atoms, 90 k-points): 31 s on 16 vCPUs (AMD EPYC)."]}}